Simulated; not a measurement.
{"material": "amorphous SiO₂/largely crystalline HfO₂ with an oxide layer of 75% Pm and 25% Pb", "family": "dipole layers between amorphous silica and largely crystalline hafnia", "design": {"dopant": "Pm", "codopant": "Pb", "share": 25}, "added_cations_1e14_per_cm2": {"Pb": 1.81, "Pm": 5.44}, "method": "Learned potentials made this structure. NEP89 quenched the two films, and PET-MAD relaxed them, and then, with every mass set to 25 u, melted the middle of the stack at 5000 K, held it at 3200 K for 4.5 ps, cooled it to 1400 K in 9 ps and then to 100 K, and relaxed it. r²SCAN in our DFT code at 500 eV (PAW, Γ point, dipole correction) then relaxed it for up to 12 steps, towards 0.12 eV/Å. Atoms tagged 0 stayed where the potentials put them, and those tagged 2 moved as one body. The undoped stacks' and crystalline oxides' values were calculated beforehand in our DFT code, with the same PAW files. A threshold shift is the vacuum step of a blank, which is the same stack with a layer of HfO₂, less this stack's. The learned potential is poor for open 4f shells, so it melted La in place of Pm, and only the DFT relaxation tells the two apart. There Pm is trivalent, with its 4f electrons held in the core, so their levels are left out of the gap.", "check_against_measurements": "This method missed its check: for six elements, differences between mean shifts were 0.32 V off, where 0.25 was allowed and predicting no change gives 0.44. That supports a large change's direction, and not its size. The other quantities are unchecked. No measured shift was compared for Pb. No measured shift was compared for Pm.", "limits": "There is no silicon channel, gate metal or fixed charge, and the layer was put at the interface by hand. The potentials have no explicit long-range electrostatics. PET-MAD's energies favour large dipoles more than r²SCAN's do, so it probably exaggerates differences between layers. The slab's free faces can set its gap. The melt's height is fixed by an assumed volume for each oxide, which the added thickness mostly repeats.", "note": "This is one small glass. Its step scatters from glass to glass by 0.6 to 1.2 V, depending on the layer, so only the mean of many is a prediction. A state's shares are as our DFT code divides it among the atoms, and another division would give other shares.", "caution": "Some of these results are doubtful; see the notes after them.", "zero_of_the_shifts": "The blank only adds HfO₂ to HfO₂, which should shift nothing, yet its vacuum step lies 0.26 ± 0.05 V from that of the stack with no layer, for an unknown cause. So the zero of these shifts is unsure by about that much, and those from the blank were mostly more negative than the measured ones.", "threshold_shift_of_all_cells_V": {"mean": -0.621, "standard_error": 0.069, "cells": 128, "mean_from_the_stack_with_no_layer": -0.356}, "r2SCAN": {"vacuum_step_hafnia_less_silica_eV": -1.108, "slab_gap_eV": 4.144, "highest_filled_state_shares": {"O": 0.91, "Si": 0.0, "Hf": 0.04, "Pm": 0.01, "Pb": 0.04}, "lowest_empty_state_shares": {"O": 0.4, "Si": 0.0, "Hf": 0.59, "Pm": 0.01, "Pb": 0.0}, "threshold_shift_V": -0.514, "largest_force_left_eV_per_angstrom": 0.093, "dopants": {"Pb": {"effective_coordination_number": 3.44, "oxygen_bond_angstrom": 2.361, "share_of_its_oxygens_on_Si": 0.62, "share_of_its_oxygens_on_Hf": 0.62}, "Pm": {"effective_coordination_number": 5.79, "oxygen_bond_angstrom": 2.401, "share_of_its_oxygens_on_Si": 0.26, "share_of_its_oxygens_on_Hf": 0.74}}, "Si_O_Si_bridges": 41, "oxygens_on_one_Si": 13, "O_O_bonds": 0}, "structure_from_the_learned_potentials": {"cell_angstrom": [10.5, 10.5, 29.0], "elements": "O Si O Si O O O Si Si Si Si O O O O O O O Si O O O O O O O O Si Si O O O Si Si Si Si O O O O O Si O Si Si O O Si O O O Si Si Si O O Si O O O O O O O O O O Si Si O O Si O O O O Hf O Hf O Hf O O O O O O O Hf O O O O Hf O Hf Hf Hf Hf Hf O O O O O O O O Hf Hf O O O O O O O O Hf Hf O O Hf O Hf O O Hf O Hf O Hf O O Hf O Hf O Hf Hf O Hf O O O O Pm O O Pm O Pm Pb O O O O O Pb Pm Pm Pm O", "tags": "1110001101110111100011001101110100101100111100011110000000010000010000011221121111111212211212212211222212111121112221121222222221121121221211221111111111111111111", "positions_angstrom": [[8.564, 5.168, 12.149], [6.222, 10.464, 13.05], [6.195, 2.516, 9.627], [8.991, 2.382, 6.218], [5.299, 9.043, 7.117], [9.316, 6.219, 5.132], [5.745, 8.986, 12.484], [9.261, 1.846, 11.21], [4.609, 7.704, 7.7], [1.343, 3.751, 11.04], [5.263, 2.193, 10.967], [1.856, 0.04, 10.225], [9.418, 9.768, 7.479], [8.515, 2.334, 12.524], [6.9, 5.681, 9.57], [6.684, 6.779, 13.762], [4.245, 5.189, 9.497], [3.86, 3.095, 8.005], [1.38, 1.75, 6.576], [6.755, 5.609, 5.124], [1.867, 2.79, 12.148], [4.894, 7.623, 9.289], [10.026, 8.776, 5.13], [5.055, 3.831, 5.865], [5.353, 3.405, 12.012], [8.496, 1.372, 9.897], [8.08, 2.36, 7.571], [5.471, 7.447, 12.931], [9.727, 4.946, 11.156], [1.015, 8.975, 12.174], [10.437, 7.407, 7.329], [5.919, 0.873, 11.709], [5.292, 5.45, 5.798], [2.692, 6.386, 6.149], [2.784, 1.014, 9.321], [8.342, 5.941, 8.757], [5.293, 6.5, 11.591], [9.584, 5.519, 9.654], [0.071, 2.704, 6.49], [8.96, 0.892, 5.513], [1.972, 3.995, 9.587], [4.198, 4.458, 16.719], [10.161, 3.253, 10.753], [0.553, 9.79, 10.89], [9.948, 10.167, 5.981], [8.339, 5.241, 7.317], [8.464, 3.611, 5.298], [7.328, 1.668, 8.835], [10.207, 0.577, 11.546], [4.162, 7.589, 13.906], [5.294, 0.552, 14.25], [4.161, 2.634, 6.483], [5.199, 0.071, 7.632], [8.218, 5.172, 5.698], [0.951, 0.298, 5.978], [2.693, 2.35, 5.811], [10.4, 7.28, 5.698], [2.547, 5.174, 7.242], [3.906, 0.121, 8.61], [10.289, 8.888, 9.736], [8.208, 7.57, 8.598], [5.4, 6.366, 7.165], [3.919, 6.022, 5.114], [6.625, 0.3, 8.339], [1.715, 1.569, 8.14], [3.724, 1.858, 10.398], [4.995, 1.237, 6.506], [9.597, 8.398, 8.329], [3.162, 4.442, 8.569], [3.12, 7.67, 7.043], [1.366, 6.71, 5.297], [5.408, 6.225, 9.992], [7.768, 0.252, 18.63], [1.731, 9.622, 23.881], [1.732, 6.124, 23.886], [5.347, 6.076, 20.263], [3.924, 4.297, 19.833], [1.729, 2.621, 23.882], [4.016, 0.99, 15.789], [2.554, 1.386, 17.203], [1.434, 6.164, 18.202], [5.116, 4.563, 18.135], [8.092, 6.012, 20.078], [4.611, 3.032, 16.049], [10.042, 9.584, 20.216], [4.136, 4.374, 21.872], [7.962, 2.698, 20.067], [9.386, 4.379, 21.871], [2.882, 7.872, 23.457], [5.075, 7.588, 18.126], [7.811, 4.664, 17.934], [9.389, 7.872, 21.872], [9.884, 9.72, 15.591], [2.878, 0.872, 23.454], [6.657, 0.874, 22.069], [6.652, 6.158, 18.714], [0.296, 9.622, 22.352], [5.547, 6.123, 22.356], [3.934, 7.856, 19.796], [9.401, 7.712, 19.729], [9.383, 0.878, 21.869], [1.411, 4.374, 22.067], [9.422, 9.626, 23.82], [9.42, 2.626, 23.822], [2.829, 6.112, 19.636], [9.424, 6.124, 23.828], [8.962, 5.864, 15.462], [2.636, 9.161, 19.209], [9.194, 4.168, 16.378], [9.22, 4.231, 19.717], [6.661, 4.375, 22.066], [3.358, 9.54, 15.804], [0.159, 6.127, 20.182], [4.713, 5.695, 15.844], [4.132, 0.873, 21.872], [6.983, 6.123, 23.885], [4.173, 9.624, 23.83], [0.103, 4.644, 18.02], [4.303, 7.723, 15.954], [8.128, 0.874, 23.454], [7.981, 2.988, 15.326], [4.173, 6.121, 23.825], [8.132, 7.873, 23.456], [1.416, 7.873, 22.066], [2.879, 4.371, 23.456], [6.98, 2.626, 23.883], [6.663, 7.872, 22.068], [5.543, 2.625, 22.356], [6.982, 9.622, 23.882], [6.314, 9.447, 18.147], [9.337, 2.533, 17.96], [5.544, 9.622, 22.357], [5.131, 2.673, 20.129], [5.334, 9.454, 20.044], [0.293, 2.624, 22.353], [7.73, 7.911, 18.448], [8.13, 4.374, 23.455], [1.407, 0.873, 22.065], [9.394, 1.04, 19.671], [0.295, 6.124, 22.356], [0.587, 0.798, 18.56], [1.053, 2.652, 17.855], [4.138, 7.879, 21.875], [4.17, 2.623, 23.824], [6.193, 8.701, 16.191], [0.353, 2.999, 15.81], [3.431, 0.848, 19.529], [7.716, 10.228, 13.651], [0.065, 7.654, 18.066], [6.714, 2.438, 18.163], [2.503, 1.307, 14.464], [8.24, 8.056, 15.103], [2.223, 3.476, 14.255], [0.078, 2.733, 20.246], [2.636, 4.52, 17.21], [2.504, 7.295, 16.903], [5.166, 0.578, 17.636], [2.5, 3.037, 19.381], [2.936, 9.895, 12.99], [9.405, 1.152, 14.47], [6.929, 4.281, 13.447], [1.248, 9.519, 17.074], [0.772, 5.188, 11.614]]}, "structure_after_r2SCAN": {"cell_angstrom": [10.5, 10.5, 29.0], "elements": "O Si O Si O O O Si Si Si Si O O O O O O O Si O O O O O O O O Si Si O O O Si Si Si Si O O O O O Si O Si Si O O Si O O O Si Si Si O O Si O O O O O O O O O O Si Si O O Si O O O O Hf O Hf O Hf O O O O O O O Hf O O O O Hf O Hf Hf Hf Hf Hf O O O O O O O O Hf Hf O O O O O O O O Hf Hf O O Hf O Hf O O Hf O Hf O Hf O O Hf O Hf O Hf Hf O Hf O O O O Pm O O Pm O Pm Pb O O O O O Pb Pm Pm Pm O", "tags": "1110001101110111100011001101110100101100111100011110000000010000010000011221121111111212211212212211222212111121112221121222222221121121221211221111111111111111111", "positions_angstrom": [[8.481, 5.073, 12.059], [6.246, 10.166, 12.838], [6.236, 2.493, 9.663], [8.991, 2.382, 6.218], [5.299, 9.043, 7.117], [9.316, 6.219, 5.132], [5.822, 8.699, 12.233], [9.258, 1.8, 11.165], [4.609, 7.704, 7.7], [1.275, 3.691, 10.956], [5.295, 2.058, 10.973], [1.829, 0.01, 10.198], [9.418, 9.768, 7.479], [8.506, 2.253, 12.48], [6.908, 5.616, 9.491], [6.686, 6.543, 13.668], [4.254, 5.156, 9.458], [3.86, 3.095, 8.005], [1.38, 1.75, 6.576], [6.755, 5.609, 5.124], [1.783, 2.603, 11.937], [4.905, 7.591, 9.287], [10.026, 8.776, 5.13], [5.055, 3.831, 5.865], [5.386, 3.172, 12.111], [8.531, 1.281, 9.85], [8.08, 2.36, 7.571], [5.522, 7.202, 12.779], [9.684, 4.896, 11.119], [0.972, 8.881, 12.112], [10.437, 7.407, 7.329], [5.945, 0.651, 11.551], [5.292, 5.45, 5.798], [2.692, 6.386, 6.149], [2.779, 1.0, 9.325], [8.342, 5.941, 8.757], [5.334, 6.234, 11.501], [9.6, 5.542, 9.646], [0.071, 2.704, 6.49], [8.96, 0.892, 5.513], [1.94, 4.016, 9.543], [4.159, 4.016, 16.362], [10.1, 3.214, 10.648], [0.53, 9.76, 10.872], [9.948, 10.167, 5.981], [8.339, 5.241, 7.317], [8.464, 3.611, 5.298], [7.345, 1.65, 8.833], [10.188, 0.528, 11.568], [4.138, 7.312, 13.626], [5.266, 0.141, 14.036], [4.161, 2.634, 6.483], [5.199, 0.071, 7.632], [8.218, 5.172, 5.698], [0.951, 0.298, 5.978], [2.693, 2.35, 5.811], [10.4, 7.28, 5.698], [2.547, 5.174, 7.242], [3.906, 0.121, 8.61], [10.273, 8.87, 9.726], [8.208, 7.57, 8.598], [5.4, 6.366, 7.165], [3.919, 6.022, 5.114], [6.625, 0.3, 8.339], [1.715, 1.569, 8.14], [3.748, 1.818, 10.389], [4.995, 1.237, 6.506], [9.597, 8.398, 8.329], [3.162, 4.442, 8.569], [3.12, 7.67, 7.043], [1.366, 6.71, 5.297], [5.435, 6.157, 9.91], [7.653, -0.188, 18.179], [1.607, 9.111, 23.435], [1.608, 5.613, 23.439], [5.24, 5.591, 19.831], [3.81, 3.786, 19.379], [1.605, 2.111, 23.435], [3.934, 0.545, 15.496], [2.445, 0.863, 16.905], [1.332, 5.675, 17.838], [5.101, 4.086, 17.743], [7.987, 5.552, 19.67], [4.524, 2.569, 15.732], [9.899, 9.076, 19.786], [4.012, 3.863, 21.426], [7.838, 2.196, 19.675], [9.262, 3.869, 21.424], [2.758, 7.362, 23.011], [4.996, 7.121, 17.73], [7.721, 4.164, 17.583], [9.265, 7.361, 21.426], [9.85, 9.304, 15.329], [2.754, 0.362, 23.008], [6.533, 0.364, 21.622], [6.562, 5.681, 18.314], [0.172, 9.111, 21.906], [5.423, 5.613, 21.91], [3.806, 7.378, 19.369], [9.3, 7.223, 19.277], [9.258, 0.368, 21.423], [1.287, 3.863, 21.621], [9.298, 9.115, 23.374], [9.296, 2.116, 23.375], [2.722, 5.631, 19.274], [9.3, 5.613, 23.381], [8.749, 5.381, 15.17], [2.562, 8.745, 18.813], [9.122, 3.682, 16.06], [9.08, 3.72, 19.304], [6.537, 3.864, 21.62], [3.242, 9.1, 15.507], [0.06, 5.646, 19.738], [4.632, 5.251, 15.459], [4.008, 0.363, 21.425], [6.859, 5.613, 23.438], [4.049, 9.114, 23.383], [0.035, 4.126, 17.646], [4.218, 7.305, 15.651], [8.004, 0.364, 23.007], [7.839, 2.515, 15.112], [4.049, 5.61, 23.379], [8.008, 7.362, 23.01], [1.292, 7.362, 21.619], [2.754, 3.861, 23.009], [6.856, 2.115, 23.436], [6.539, 7.362, 21.621], [5.419, 2.114, 21.909], [6.858, 9.112, 23.436], [6.218, 9.008, 17.787], [9.182, 2.062, 17.584], [5.42, 9.112, 21.91], [5.049, 2.177, 19.663], [5.228, 8.971, 19.65], [0.169, 2.113, 21.906], [7.653, 7.441, 17.978], [8.006, 3.864, 23.009], [1.283, 0.362, 21.619], [9.241, 0.526, 19.255], [0.171, 5.614, 21.91], [0.373, 0.241, 18.085], [0.931, 2.087, 17.567], [4.014, 7.368, 21.428], [4.046, 2.112, 23.378], [6.111, 8.335, 15.856], [0.262, 2.485, 15.467], [3.47, 0.376, 19.097], [7.724, 9.929, 13.454], [-0.025, 7.179, 17.622], [6.648, 1.978, 17.756], [2.488, 0.898, 14.124], [8.205, 7.672, 15.014], [2.193, 3.071, 14.053], [-0.028, 2.216, 19.779], [2.633, 4.076, 16.961], [2.436, 6.836, 16.59], [5.073, 0.162, 17.328], [2.414, 2.46, 19.047], [3.024, 9.576, 12.672], [9.364, 0.749, 14.238], [7.004, 4.068, 13.402], [1.2, 9.032, 16.732], [0.722, 5.085, 11.63]]}, "notes_on_the_results": {"known_limit": "Where our DFT code holds a lanthanide's 4f shell in the core, it uses pslibrary's PAW files with an added f projector. That projector was set by agreement with VASP, so a repeat in VASP isn't wholly independent. "}, "run_times": ["melt and quench of 2 cells with the learned potential PET-MAD, 64 runs (163 atoms): 2,333 to 4,987 s each on 4 vCPUs (AMD EPYC, Intel Xeon).", "r²SCAN relaxation in our DFT code, 128 runs (163 atoms): 156 to 1,598 s each on 16 vCPUs (AMD EPYC, Intel Xeon).", "HSE06 single point in our DFT code, 4 runs (163 atoms): 1,265 to 1,348 s each on 16 vCPUs (AMD EPYC, Intel Xeon)."]}